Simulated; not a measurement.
{"formula": "Y3Ni4In7", "space_group": "C2/m", "property": "electric field gradients and quadrupole couplings", "method": {"name": "r²SCAN", "program": "our DFT code", "known_error": "In our tests on 74 crystals, 83 quadrupole couplings of various elements lay typically 10% from the measured ones, and within 25% four times in five, though small ones can be far off."}, "notes": ["The gradients are for atoms at rest. Vzz is the tensor's principal value of largest size. A coupling is the size of eQVzz/h, for the isotope's tabulated quadrupole moment Q (Stone, IAEA, INDC(NDS)-0833, 2021). A site's number counts its element's sites in the structure's order.", "Spin–orbit coupling is left out, which can move the gradients at and beside In. In our tests it moved some heavy elements' by next to nothing, and Bi's in Bi₂Se₃ by over half."], "caution": "Some of these results are doubtful; see the notes after them.", "structure": {"cell": {"a": 16.239, "b": 4.296, "c": 9.818, "beta": 124.57}, "sites": [["Y", "2a", 0, 0, 0], ["Y", "4i", 0.3094, 0, 0.3002], ["Ni", "4i", 0.1184, 0, 0.8348], ["Ni", "4i", 0.3342, 0, 0.7245], ["In", "2c", 0, 0, 0.5], ["In", "4i", 0.1639, 0, 0.4221], ["In", "4i", 0.3165, 0, 0.9687], ["In", "4i", 0.4942, 0, 0.7227]], "relaxed_in": "r²SCAN", "starting_structure": "a guess, made by putting other elements into a known structure and scaling its cell"}, "values": {"sites": {"Y1": {"Vzz_1e21_V_per_m2": 3.31, "asymmetry": 0.18}, "Y2": {"Vzz_1e21_V_per_m2": 6.22, "asymmetry": 0.45}, "Ni1": {"Vzz_1e21_V_per_m2": -1.39, "asymmetry": 0.35, "isotope": "61Ni", "quadrupole_coupling_size_MHz": 5.45, "highest_NQR_line_MHz": 2.78}, "Ni2": {"Vzz_1e21_V_per_m2": 0.81, "asymmetry": 0.38, "isotope": "61Ni", "quadrupole_coupling_size_MHz": 3.18, "highest_NQR_line_MHz": 1.62}, "In1": {"Vzz_1e21_V_per_m2": -13.9, "asymmetry": 0.26, "Vzz_axis": "at 22° to its shortest bond (to Ni)", "isotope": "115In", "quadrupole_coupling_size_MHz": 259, "highest_NQR_line_MHz": 42.9}, "In2": {"Vzz_1e21_V_per_m2": 13.9, "asymmetry": 0.51, "Vzz_axis": "at 80° to its shortest bond (to Ni)", "isotope": "115In", "quadrupole_coupling_size_MHz": 260, "highest_NQR_line_MHz": 42.4}, "In3": {"Vzz_1e21_V_per_m2": -5.82, "asymmetry": 0.9, "Vzz_axis": "at 25° to its shortest bond (to Ni)", "isotope": "115In", "quadrupole_coupling_size_MHz": 109, "highest_NQR_line_MHz": 16.8}, "In4": {"Vzz_1e21_V_per_m2": -9.17, "asymmetry": 0.81, "Vzz_axis": "at 16° to its shortest bond (to Ni)", "isotope": "115In", "quadrupole_coupling_size_MHz": 171, "highest_NQR_line_MHz": 26.9}}}, "ground_state": {"method": "r²SCAN", "program": "our DFT code", "energy_above_hull_meV_per_atom": 54, "magnetic_order": "none"}, "notes_on_the_results": {"notes": ["By Löwdin's projections, In1's p orbital along the axis of Vzz holds 0.91 electrons, and the two across it 0.69 each on average; In2's p orbital along the axis of Vzz holds 0.65 electrons, and the two across it 0.84 each on average; In4's p orbital along the axis of Vzz holds 0.86 electrons, and the two across it 0.76 each on average. These counts move charge from anions to cations, so they compare only between sites with like neighbours, and to about 0.03 electron. In our tests such counts followed large changes of a gradient, but not always those of about 10%.", "The gradient at Ni1 and Ni2 is less sure than the known error says. In our repeats of gradients over 0.3 × 10²¹ V/m² that passed our other checks, our DFT code's and VASP's sizes differed by over a quarter at 17 of 48 sites of Ni and 12 of 44 of Ir, against 4% of all others.", "At Y1, Y2, Ni1 and Ni2, a coarser mesh of k-points may change the gradient by up to a quarter, or by 0.04 × 10²¹ V/m² where it is small.", "Where the asymmetry is near 1, Vzz's sign and axis say little."]}, "run_times": {"this_property": ["Our DFT code, r²SCAN single point with electric field gradients, 2 runs (14 atoms): 33 s (324 k-points) and 52 s (675 k-points) on 16 vCPUs (Intel Xeon).", "Our DFT code, r²SCAN single point (14 atoms, 324 k-points): 42 s on 16 vCPUs (Intel Xeon).", "Together these used 34 vCPU-minutes."]}}